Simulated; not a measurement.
{"formula": "BaGe2O5", "space_group": "Cmce", "property": "point defect", "of": {"defect": "Sb on Ge's site", "site": ["Ge", "8f", 0, 0.1721, 0.8176]}, "method": {"name": "DD-RSH-CAM supercell at one k-point, with the atoms held where r²SCAN left them after a search in PBEsol, and corrected for its size", "program": "VASP 6.6.1, with our DFT code for the band gap and the permittivities, and pydefect 0.10.1 for the correction", "known_error": "Seventeen donors' levels were 0.19 eV from measured ones on average, but the six deeper than 0.1 eV were 0.4 off and the worst 1.7."}, "notes": ["VASP then ran DD-RSH-CAM on four of the defect's structures and on the perfect cell, with the atoms held. Those are the states that were stable in r²SCAN or might become so, and the hybrid hasn't tested any other charge. The valence-band top is the perfect cell's highest level, moved by r²SCAN's step from its k-point to the true top, and the gap of 5.5 eV is DD-RSH-CAM's by our DFT code. DD-RSH-CAM's share of exact exchange falls from 100% at short range to 26% at long range, which is the inverse of the crystal's electronic permittivity, and is half way between at 0.3 Å.", "Only the nearest neighbours are listed, so longer bonds may be left out.", "In our tests on nine oxides of Zn, Cd or main-group metals, DD-RSH-CAM's gap was always wider than the measured one, by 0.7 eV on average. So this gap may be too wide, and levels may lie nearer one edge or both than is given.", "The remaining notes are on the crystal's structure and ground state.", "The measured crystal that matches it was made under high pressure, and may be only metastable at normal pressure.", "The gap in r²SCAN is typically 20 to 30% too narrow, by our tests."], "caution": "Some of these results are doubtful; see the notes after them.", "values": {"host_band_gap_eV": 5.51, "stable_charges": [1, -1], "further_charges_may_be_stable": true, "transition_levels": [{"charges": "+1/-1", "above_valence_band_eV": 5.14, "below_conduction_band_eV": 0.37}]}, "structure": {"cell": {"a": 5.546, "b": 9.874, "c": 14.359}, "sites": [["Ba", "8f", 0, 0.1629, 0.0806], ["Ge", "8f", 0, -0.0041, 0.359], ["Ge", "8f", 0, 0.1721, 0.8176], ["O", "8e", 0.25, 0.2536, 0.25], ["O", "8f", 0, -0.0055, 0.2386], ["O", "8f", 0, 0.1676, 0.3989], ["O", "16g", 0.2437, 0.0903, 0.9063]], "relaxed_in": "r²SCAN", "starting_structure": "a measured one from the Crystallography Open Database"}, "ground_state": {"method": "r²SCAN", "program": "our DFT code", "energy_above_hull_meV_per_atom": 29, "magnetic_order": "none"}, "notes_on_the_results": {"notes": ["Charges from +1 to −1 were calculated, in a supercell of 96 atoms whose images lie 9.7 Å apart. There, at one mean-value k-point, away from Γ, VASP relaxed ten defect structures with PBEsol, and then, with r²SCAN, the best at each charge that the defect held. A relaxation stops, often at its first step in the second functional, once it is predicted to gain under 4 meV more in the first or 8 meV in the second, and that gain is counted. One that runs out of steps may have up to 50 meV left. The size correction (after Kumagai and Oba) uses a static permittivity of 11.1 to 14.9 by axis. Of two sites it is on the one that is lowest at a charge of +1, by 1.19 eV in PBEsol. Its other charges were started only there, and on another site its levels may differ.", "As the Fermi level rises through the gap, the defect's charge goes from +1 to −1. (+1/−1) lies 5.14 eV above the valence-band top and 0.37 eV below the conduction-band bottom. It takes more than one electron at once (negative U), and there the charge 0 lies 0.28 eV higher.", "Counting from the valence-band top, the study from r²SCAN's energies, in HSE06's gap of 3.9 eV, has (+1/0) at 3.57 eV. That puts (+1/0) 0.34 eV below HSE06's conduction-band bottom. That study's energy at a charge of 0 isn't plain r²SCAN's, whose self-interaction tends to spread a carrier. The trapped electron's energy is taken from its orbital, as calculated in the same structure without that carrier. Not all of that study's levels are settled.", "At a charge of +1, it has 6 O at 1.93 to 2.05 Å, where Ge had 6 O at 1.83 to 2.02 Å. At a charge of −1, it has 5 O at 2.02 to 2.36 Å, where Ge had 6 O at 1.83 to 2.02 Å (of which 1 O is now 2.50 Å away).", "At a charge of −1, DD-RSH-CAM leaves a force of 1.4 eV/Å, net of any in the perfect cell, on an atom, so that state might gain up to some tenths of an eV by relaxing. With self-interaction taken out, the study in r²SCAN traps an electron 0.34 eV from the conduction-band bottom, at a charge of 0. Methods can differ by half an eV or more on such a carrier, even on one structure.", "No starting structure put a second electron into the first one's distortion, so a state with two may lie lower than any here, which would deepen its level or add one."]}, "run_times": {"this_property": ["Our DFT code, r²SCAN DFPT permittivity and Born charges with their ground state (32 atoms, 50 k-points, further k-points of its own for the field's response): 62 s on 16 vCPUs (AMD EPYC).", "Our DFT code, RPA@r²SCAN dielectric matrix at one q-point with its ground state (32 atoms, 3 k-points, 1,640 empty bands, 150 eV screening cutoff): 60 s on 16 vCPUs (AMD EPYC).", "Our DFT code, DD-RSH-CAM single point (32 atoms, 32 k-points): 3.3 min on 16 vCPUs (AMD EPYC).", "Our DFT code, r²SCAN single point (32 atoms, 32 k-points): 18 s on 4 vCPUs (AMD EPYC).", "Our DFT code, HSE06 single point (32 atoms, 32 k-points): 2.7 min on 16 vCPUs (AMD EPYC).", "Our DFT code, r²SCAN single point with band energies (32 atoms, 54 k-points, bands at 4 k-points): 33 s on 4 vCPUs (AMD EPYC).", "Our DFT code, r²SCAN DFPT Γ-point phonons, permittivity and Born charges with their ground state (32 atoms, 50 k-points, further k-points of its own for the field's response): 3.4 min on 16 vCPUs (AMD EPYC).", "pydefect, finite-size charge corrections, 17 runs: 2 to 4 s each on 4 vCPUs (AMD EPYC), summing to 41 s.", "Its runs, timed or not, include those on the perfect crystal, and the semilocal search for the defect's structures."]}}